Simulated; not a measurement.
{"formula": "Ag3F4", "space_group": "P6_3/m", "property": "Raman spectrum", "method": {"name": "harmonic modes at Γ, from force constants by displacements in r²SCAN", "program": "The DFT code, with our own scripts for the modes and their symmetries", "known_error": "In our tests on 8 metals, half of 23 measured Raman lines were met within 2.1%, but three were 13 to 15% off."}, "notes": ["Only a few kinds of bond are examined in naming a mode's motion, so it may also stretch others.", "The lines' areas aren't calculated.", "Scattering by magnons is left out.", "The k-points can move a metal's low modes far: in our tests a denser mesh raised one by half in one metal, and made a large imaginary one real in another.", "The remaining notes are on the crystal's structure and ground state.", "Without a U, r²SCAN can turn an insulating oxide or halide with moments into a metal.", "r²SCAN can give a metal moments that are too large, or that the real one lacks, and can choose the wrong order."], "caution": "Some of these results are doubtful; see the notes after them.", "values": {"lines_allowed_by_symmetry": 11, "strongest_line_cm-1": null, "strongest_line_percent_of_area": null, "strongest_line_efficiency_1e-9_per_cm_per_sr": null, "total_efficiency_1e-9_per_cm_per_sr": null, "lines": [{"frequency_cm-1": 37, "symmetry": "E2g", "kinetic_energy_and_motion": "Ag 86%"}, {"frequency_cm-1": 42, "symmetry": "E1g", "kinetic_energy_and_motion": "Ag 85%, F 15%"}, {"frequency_cm-1": 71, "symmetry": "Ag", "kinetic_energy_and_motion": "Ag 99%"}, {"frequency_cm-1": 77, "symmetry": "E2g", "kinetic_energy_and_motion": "Ag 74%, F 26%"}, {"frequency_cm-1": 117, "symmetry": "Ag", "kinetic_energy_and_motion": "Ag 75%, F 25%"}, {"frequency_cm-1": 120, "symmetry": "E2g", "kinetic_energy_and_motion": "F 82%, Ag 18%"}, {"frequency_cm-1": 158, "symmetry": "Ag", "kinetic_energy_and_motion": "F 96%"}, {"frequency_cm-1": 233, "symmetry": "E2g", "kinetic_energy_and_motion": "F 98%; stretches Ag–F"}, {"frequency_cm-1": 273, "symmetry": "Ag", "kinetic_energy_and_motion": "F 78%, Ag 22%; stretches Ag–F"}, {"frequency_cm-1": 281, "symmetry": "E1g", "kinetic_energy_and_motion": "F 85%, Ag 15%; stretches Ag–F"}, {"frequency_cm-1": 317, "symmetry": "E2g", "kinetic_energy_and_motion": "F 81%, Ag 19%; stretches Ag–F"}], "optical_modes_by_where_symmetry_allows_them": {"Raman": "4Ag + 2E1g + 5E2g", "infrared": "2Au + 4E1u", "neither Raman nor infrared": "3Bg + 4Bu + 2E2u"}}, "structure": {"cell": {"a": 7.331, "c": 4.608}, "sites": [["Ag", "6h", 0.0334, 0.3642, 0.25], ["F", "2c", "1/3", "2/3", 0.25], ["F", "6h", 0.3361, 0.2719, 0.25]], "relaxed_in": "r²SCAN", "starting_structure": "a calculated one from the Open Quantum Materials Database"}, "ground_state": {"method": "r²SCAN", "program": "dft", "energy_above_hull_meV_per_atom": 27, "magnetic_order": "ferromagnetic", "kind_of_order_is_decided_in_this_method": false}, "notes_on_the_results": {"notes": ["In r²SCAN the crystal has no gap, so any laser would be in resonance.", "A separate calculation of its harmonic spectrum, by frozen waves, found no imaginary mode at its own wavevectors.", "The remaining notes are on the crystal's structure and ground state.", "The crystal lies 27 meV per atom above another structure of this formula, one built by analogy with a form of ErAg₅F₈, in space group I-42d.", "The magnetic order is undecided, since the lowest states are too close to rank with confidence."]}, "run_times": {"this_property": ["r²SCAN finite-difference Γ-point phonons with their ground state (14 atoms, 539 k-points, spin-polarised): 15 min on 16 vCPUs (Intel Xeon)."]}}